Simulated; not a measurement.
{"formula": "Ca3HfSi2O9", "space_group": "P2_1/c", "property": "electric field gradients and quadrupole couplings", "method": {"name": "r²SCAN", "program": "dft", "known_error": "In our tests on 74 crystals, 83 quadrupole couplings of various elements lay typically 10% from the measured ones, and within 25% four times in five, though small ones can be far off."}, "notes": ["The gradients are for atoms at rest. Vzz is the tensor's principal value of largest size. A coupling is the size of eQVzz/h, for the isotope's tabulated quadrupole moment Q (Stone, IAEA, INDC(NDS)-0833, 2021). A site's number counts its element's sites in the structure's order.", "Spin–orbit coupling is left out, which can move the gradients at and beside Hf. In our tests it moved some heavy elements' by next to nothing, and Bi's in Bi₂Se₃ by over half.", "The remaining notes are on the crystal's structure and ground state.", "The gap in r²SCAN is typically 20 to 30% too narrow, by our tests."], "caution": "Some of these results are doubtful; see the notes after them.", "structure": {"cell": {"a": 7.362, "b": 10.143, "c": 10.417, "beta": 91.27}, "sites": [["Ca", "4e", 0.1184, 0.1695, 0.0868], ["Ca", "4e", 0.3641, 0.0789, 0.3885], ["Ca", "4e", 0.3728, 0.6954, 0.4007], ["Hf", "4e", 0.1216, 0.562, 0.1156], ["Si", "4e", 0.1681, 0.6233, 0.6828], ["Si", "4e", 0.4011, 0.1366, 0.8077], ["O", "4e", 0.0853, 0.0035, 0.2549], ["O", "4e", 0.0929, 0.112, 0.5113], ["O", "4e", 0.1054, 0.7346, 0.2393], ["O", "4e", 0.1441, 0.6131, 0.5302], ["O", "4e", 0.3034, 0.0016, 0.7619], ["O", "4e", 0.3402, 0.6088, 0.0161], ["O", "4e", 0.3558, 0.2328, 0.2235], ["O", "4e", 0.3794, 0.1691, 0.9574], ["O", "4e", 0.384, 0.607, 0.728]], "relaxed_in": "r²SCAN", "starting_structure": "a calculated one from the Materials Project"}, "values": {"sites": {"Ca1": {"Vzz_1e21_V_per_m2": 3.2, "asymmetry": 0.85, "isotope": "43Ca", "quadrupole_coupling_size_MHz": 3.16, "highest_NQR_line_MHz": 0.624}, "Ca2": {"Vzz_1e21_V_per_m2": -3.44, "asymmetry": 0.87, "isotope": "43Ca", "quadrupole_coupling_size_MHz": 3.39, "highest_NQR_line_MHz": 0.667}, "Ca3": {"Vzz_1e21_V_per_m2": 2.8, "asymmetry": 0.42, "isotope": "43Ca", "quadrupole_coupling_size_MHz": 2.76, "highest_NQR_line_MHz": 0.581}, "Hf": {"Vzz_1e21_V_per_m2": 25.6, "asymmetry": 0.49, "isotope": "177Hf", "quadrupole_coupling_size_MHz": 2084, "highest_NQR_line_MHz": 435}, "Si1": {"Vzz_1e21_V_per_m2": 3.49, "asymmetry": 0.31}, "Si2": {"Vzz_1e21_V_per_m2": 3.75, "asymmetry": 0.15}, "O1": {"Vzz_1e21_V_per_m2": 4.48, "asymmetry": 0.42, "Vzz_axis": "towards a neighbouring Si", "isotope": "17O", "quadrupole_coupling_size_MHz": 2.78, "highest_NQR_line_MHz": 0.806}, "O2": {"Vzz_1e21_V_per_m2": 1.13, "asymmetry": 0.06, "Vzz_axis": "at 38° to its shortest bond (to Hf)", "isotope": "17O", "quadrupole_coupling_size_MHz": 0.698, "highest_NQR_line_MHz": 0.209}, "O3": {"Vzz_1e21_V_per_m2": 3.6, "asymmetry": 0.47, "Vzz_axis": "towards a neighbouring Si", "isotope": "17O", "quadrupole_coupling_size_MHz": 2.23, "highest_NQR_line_MHz": 0.643}, "O4": {"Vzz_1e21_V_per_m2": 3.71, "asymmetry": 0.11, "Vzz_axis": "towards a neighbouring Si", "isotope": "17O", "quadrupole_coupling_size_MHz": 2.29, "highest_NQR_line_MHz": 0.687}, "O5": {"Vzz_1e21_V_per_m2": 4.54, "asymmetry": 0.85, "Vzz_axis": "towards a neighbouring Si", "isotope": "17O", "quadrupole_coupling_size_MHz": 2.81, "highest_NQR_line_MHz": 0.761}, "O6": {"Vzz_1e21_V_per_m2": 1.07, "asymmetry": 0.99, "isotope": "17O", "quadrupole_coupling_size_MHz": 0.659, "highest_NQR_line_MHz": 0.175}, "O7": {"Vzz_1e21_V_per_m2": 4.18, "asymmetry": 0.3, "Vzz_axis": "at 12° to its shortest bond (to Si)", "isotope": "17O", "quadrupole_coupling_size_MHz": 2.59, "highest_NQR_line_MHz": 0.764}, "O8": {"Vzz_1e21_V_per_m2": 3.4, "asymmetry": 0.25, "Vzz_axis": "towards a neighbouring Si", "isotope": "17O", "quadrupole_coupling_size_MHz": 2.11, "highest_NQR_line_MHz": 0.624}, "O9": {"Vzz_1e21_V_per_m2": 7.01, "asymmetry": 0.27, "Vzz_axis": "along a", "isotope": "17O", "quadrupole_coupling_size_MHz": 4.34, "highest_NQR_line_MHz": 1.28}}}, "ground_state": {"method": "r²SCAN", "program": "dft", "energy_above_hull_meV_per_atom": 0, "magnetic_order": "none"}, "notes_on_the_results": {"notes": ["By Löwdin's projections, O1's p orbital along the axis of Vzz holds 1.64 electrons, and the two across it 1.75 each on average; O5's p orbital along the axis of Vzz holds 1.63 electrons, and the two across it 1.75 each on average; O9's p orbital along the axis of Vzz holds 1.61 electrons, and the two across it 1.79 each on average. These counts move charge from anions to cations, so they compare only between sites with like neighbours, and to about 0.03 electron. In our tests an imbalance of under 0.2 electron followed the gradient poorly.", "Where the asymmetry is near 1, Vzz's sign and axis say little."]}, "run_times": {"this_property": ["r²SCAN single point with electric field gradients (60 atoms, 54 k-points): 34 s on 16 vCPUs (AMD EPYC).", "r²SCAN single point (60 atoms, 54 k-points): 46 s on 16 vCPUs (AMD EPYC).", "Together these used 21 vCPU-minutes."]}}